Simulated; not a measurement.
{"formula": "CdZnTeSe", "space_group": "Cc", "property": "lattice thermal conductivity", "of": {"temperature_K": 300}, "method": {"name": "the phonons' Boltzmann equation with three-phonon, four-phonon and isotope scattering, and wave-like tunnelling between branches, on forces from r²SCAN+rVV10", "program": "The DFT code, phono3py 4.13 and FourPhonon 1.3, with our own scripts for the force constants", "known_error": "In our test of r²SCAN near 300 K on 44 crystals that are bonded in three dimensions, it lay typically 13% above single crystals' measured values and 50% above polycrystals', and one in ten was off by a factor of 2."}, "notes": ["Cd and Zn are ordered here on sites with like surroundings, over which a real sample may mix them at random. The conductivity is the ordered model's. Scattering by disorder is left out, so the disordered alloy's may be several times lower, above all where it mixes unlike masses.", "The conductivity is a mean over directions, for the perfect lattice as it is at 0 K, whether or not that survives to this temperature.", "The force constants were fitted to the forces in 178 randomly displaced supercells, with Born charges found by perturbation theory with r²SCAN.", "The strongest bonds set the cubic forces' share, which says little of a loosely held atom.", "The carriers' medians are weighted by the heat that each mode carries, and that of the free path needn't be the product of the other two. These medians follow whichever modes still carry the heat, so more scattering can raise them.", "Branches are counted from the lowest at each wavevector.", "The phonons' mesh has 1,458 wavevectors, and a listed mode's share of the heat is that of all its equivalent wavevectors together. The modes nearest Γ also stand for the longer waves that the mesh misses, so their shares, and those of the lowest frequencies, depend on the mesh. The four-phonon rates are sampled at random, so the lifetime and share of a mode that is scattered mostly that way can be far off.", "Tunnelling between branches is in the conductivity, and is left out of the shares of the heat and of the medians.", "Wavevectors q are in the reciprocal axes of the conventional cell. After ≡ comes the shortest equivalent one.", "The values leave out spin–orbit coupling.", "The remaining notes are on the crystal's structure and ground state.", "The gap in r²SCAN+rVV10 is typically 20 to 30% too narrow, by our tests.", "With spin–orbit coupling a gap in r²SCAN+rVV10 is usually too narrow, so it needn't be nearer the real one than the gap without."], "structure": {"cell": {"a": 8.637, "b": 8.634, "c": 7.363, "beta": 125.16}, "sites": [["Cd", "4a", 0, 0.1352, 0], ["Zn", "4a", 0.023, 0.3875, 0.4997], ["Te", "4a", 0.1517, 0.1377, 0.7501], ["Se", "4a", 0.1255, 0.3885, 0.2497]], "relaxed_in": "r²SCAN+rVV10", "starting_structure": "a calculated one from the Open Quantum Materials Database"}, "values": {"conductivity_W_per_m_K": 4.9, "conductivity_by_axis_W_per_m_K": {"a": 4.8, "b": 4.7, "c": 4.9}, "principal_conductivities_W_per_m_K": [4.7, 4.7, 5.2], "isotopically_pure_conductivity_W_per_m_K": 4.9, "conductivity_in_100_nm_grains_W_per_m_K": 2.4, "conductivity_by_axis_within_one_100_nm_grain_W_per_m_K": {"a": 2.4, "b": 2.4, "c": 2.4}, "frequency_below_which_heat_is_carried_in_100_nm_grains_cm-1": {"50%": 38, "90%": 100}, "percent_of_heat_by_the_lowest_three_branches_in_100_nm_grains": 58, "lattice_thermal_diffusivity_mm2_per_s": 3.4, "isochoric_heat_capacity_MJ_per_m3_K": 1.42, "heat_carriers": {"median_free_path_nm": 130, "median_speed_km_per_s": 1.9, "median_lifetime_ps": 62, "percent_of_heat_capacity_that_carries_half_the_heat": 0.62}, "frequency_below_which_heat_is_carried_cm-1": {"50%": 26, "90%": 78}, "percent_of_heat_by_frequency_cm-1": {"0 to 20": 29, "20 to 30": 29, "30 to 40": 16, "40 to 50": 6, "50 to 60": 4, "60 to 70": 3, "70 to 80": 2, "80 to 90": 2, "90 to 100": 2, "over 100": 5}, "percent_of_heat_by_branch": {"1": 29, "2": 26, "3": 23, "4": 2, "5": 3, "6": 2, "7 to 24": 16}, "modes_that_carry_the_most_heat": [{"branch": 3, "at": "q = (1/9, 1/9, 0)", "equivalent_wavevectors": 4, "frequency_cm-1": 25, "speed_km_per_s": 3.7, "lifetime_ps": 130, "percent_of_heat": 3.0}, {"branch": 3, "at": "q = (0, 1/9, 0)", "equivalent_wavevectors": 2, "frequency_cm-1": 16, "speed_km_per_s": 3.7, "lifetime_ps": 240, "percent_of_heat": 2.8}, {"branch": 3, "at": "q = (1/9, 1/9, −1/9)", "equivalent_wavevectors": 4, "frequency_cm-1": 25, "speed_km_per_s": 3.6, "lifetime_ps": 120, "percent_of_heat": 2.6}, {"branch": 3, "at": "q = (1/9, 0, 0)", "equivalent_wavevectors": 2, "frequency_cm-1": 21, "speed_km_per_s": 4.0, "lifetime_ps": 130, "percent_of_heat": 2.1}, {"branch": 1, "at": "q = (1/9, 1/9, 0)", "equivalent_wavevectors": 4, "frequency_cm-1": 12, "speed_km_per_s": 2.1, "lifetime_ps": 250, "percent_of_heat": 1.9}, {"branch": 3, "at": "q = (0, 0, 1/9)", "equivalent_wavevectors": 2, "frequency_cm-1": 21, "speed_km_per_s": 3.4, "lifetime_ps": 150, "percent_of_heat": 1.7}, {"branch": 1, "at": "q = (1/9, 1/9, −1/9)", "equivalent_wavevectors": 4, "frequency_cm-1": 11, "speed_km_per_s": 2.1, "lifetime_ps": 220, "percent_of_heat": 1.7}, {"branch": 3, "at": "q = (0, 1/9, 1/9)", "equivalent_wavevectors": 4, "frequency_cm-1": 29, "speed_km_per_s": 3.8, "lifetime_ps": 68, "percent_of_heat": 1.7}], "heat_capacity_weighted_anharmonic_linewidth_percent_of_frequency": 1.7, "cubic_forces_at_classical_thermal_displacements_percent_of_harmonic": 22, "four_phonon_percent_of_heat_carrying_phonons_scattering": 17, "tunnelling_percent_of_conductivity": 2}, "ground_state": {"method": "r²SCAN+rVV10", "program": "dft", "energy_above_hull_meV_per_atom": 35, "magnetic_order": "none"}, "notes_on_the_results": {"notes": ["The direction of the lowest principal value lies along b.", "The conductivity would be 22% higher without four-phonon scattering, and 1% lower in the relaxation-time approximation.", "Our own correction for the longest sound waves, which phono3py's mesh samples poorly, gives 13% of the conductivity.", "The grains' walls are taken to scatter every phonon. The conductivity in grains includes 0.09 W/(m K) of tunnelling, which was calculated again with the walls' scattering added to the modes' widths. The values by axis within one grain include tunnelling.", "By the fitted force constants, the lowest optical mode at Γ is 44 cm⁻¹, moving the atoms mostly along b, with 51% of its kinetic energy on Cd, 26% on Te, 12% on Se and 10% on Zn; and the lowest mode of the waves that double the cell, at the zone-boundary point q = (1, 0, 0) ≡ (0, 1, 0), is 34 cm⁻¹, with 48% of its kinetic energy on Cd and 40% on Te. Under 40 cm⁻¹ the fit can be off by tens of cm⁻¹, and can hide a weak instability. A mode can be low because its atoms are heavy, so these shares needn't show which atom is held most loosely.", "A separate calculation of its harmonic spectrum, by frozen waves, found no imaginary mode at its own wavevectors."]}, "run_times": {"this_property": ["Drawing of randomly displaced supercells: 2 s on 4 vCPUs (AMD EPYC).", "r²SCAN+rVV10 single point, 162 runs: from 9 s (24 atoms, 12 k-points) to 30 s (40 atoms, 16 k-points) on 16 vCPUs, summing to 42 min.", "r²SCAN+rVV10 single point, 20 runs (24 atoms, 9 k-points): 20 to 32 s each on 4 vCPUs (AMD EPYC), summing to 9.0 min.", "r²SCAN DFPT permittivity and Born charges with their ground state (8 atoms, 5×5×5 k-mesh, 384-point k-mesh for the density and further k-points of its own for the field's response): 1.8 min on 16 vCPUs (AMD EPYC).", "phono3py and FourPhonon, phonon Boltzmann transport with three-phonon scattering and randomly sampled four-phonon processes, after a fit of force constants to given forces (8 atoms, 1,458 three-phonon q-points): 9.2 min on 16 vCPUs (AMD EPYC).", "Together these used 15 vCPU-hours."]}}